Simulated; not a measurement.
{"guest": "Ru", "face": "Ni(100)", "about": "Ru in place of Ni, from the face inwards. That bears on whether it gathers at the face of a growing film of Ni, or is buried in it.", "method": "Plane-wave PAW DFT in VASP 6.6.1, with its usual datasets at 450 eV. rev-vdW-DF2 made the structures, from the proposals of the learned potential PET-MAD. RPBE, BEEF-vdW and r²SCAN+rVV10 are single points on those, with all lengths scaled to each one's own lattice. The face is an ideal one, in a small cell with no other defect, and energies are electronic unless they say otherwise. The slab is Ni63, 10.4 Å thick with its lowest 18 atoms held, in a cell of 0.55 nm² by 24 Å. Its k-mesh is 3×3 for structures and 5×5 for energies, which are extrapolated from a Gaussian smearing of 0.2 eV, and have a dipole correction. The slab is a ferromagnet in every run, and rev-vdW-DF2's nonlocal term has its form for spin. Against rev-vdW-DF2's, lengths are +1.8% in RPBE, +1.2% in BEEF-vdW, -0.6% in r²SCAN+rVV10. The guest is counted from solid Ru, and the atom that it replaces from ferromagnetic solid Ni.", "search": "One Ni atom was replaced in each of 4 of its planes. At each site, PET-MAD relaxed 32 starts up to 1.5 Å off the site, and DFT the lowest one or two that stayed within 2.4 Å of it and left the other atoms on theirs. Any structure in which whole planes of the film had slid was set aside, even if lower, since these values are for the unfaulted film. The guest may be lower between the atoms, on top of the face, or where a neighbour has filled the site, none of which is sought here, and nor is any barrier.", "known_errors": ["Our check against measurements, mostly quoted ones, had only lone atoms in pure metals, with no halogen and only two on a lattice site. It added the interstitials' zero-point energies. For the deepest H's energy against the enthalpy of solution in the bulk, in 14 cases (H), rev-vdW-DF2 was off by a mean 0.11 eV (24% of their mean size), and by 21% in the changes between them, which met our mark. The first figure is 42% in RPBE, 52% in BEEF-vdW and 23% in r²SCAN+rVV10. For the face's state against the deepest, beside the enthalpy of segregation, in 15 cases (C, S, Si and H), rev-vdW-DF2 was off by a mean 0.29 eV (23% of their mean size), and by 56% in the changes between them, which missed our mark. The first figure is 25% in RPBE, 25% in BEEF-vdW and 30% in r²SCAN+rVV10. Those on a lattice site were off by 0.70 eV (50%) and 0.75 eV (79%), against measurements that we had marked beforehand as weak.", "In random samples, the differences between a case's states and tops moved by a mean 0.01 eV (1% of their mean size) and at most 0.10 eV, in 174 cases, with two more k-points each way in rev-vdW-DF2. Lone atoms' formation energies then moved by a mean 0.01 eV (1% of their mean size) and at most 0.14 eV, in 171 cases. The Bader charges' grid wasn't tested.", "Our DFT code, a second code with its own datasets, differed on the energies between states and tops by a mean 0.02 eV (1% of their mean size) and at most 0.14 eV, in 122 cases, and in r²SCAN+rVV10 by a mean 0.02 eV (1% of their mean size) and at most 0.15 eV, in 122 cases. It didn't repeat the formation energies.", "On lattice sites, a larger slab moved those differences in rev-vdW-DF2 by a mean 0.11 eV (13% of their mean size) and at most 0.53 eV, in 18 cases, and the formation energies by a mean 0.09 eV (5% of their mean size) and at most 0.59 eV, in 20 cases.", "Between the atoms, a larger slab moved those differences in rev-vdW-DF2 by a mean 0.08 eV (4% of their mean size) and at most 0.37 eV, in 9 cases, and the formation energies by a mean 0.05 eV (4% of their mean size) and at most 0.20 eV, in 9 cases.", "With three times the starts, on the same potential, 1 of 119 states and 1 of 15 tops were new or over 0.05 eV lower."], "sites": [{"site_under_the_outermost_atoms_Å": 0.0, "the_guest_lies": "in the site", "formation_energy_eV": {"rev-vdW-DF2": 0.75, "RPBE": 0.66, "BEEF-vdW": 0.64, "r²SCAN+rVV10": 0.46, "range": "0.29 eV, 46% of their mean size", "signs": "agree"}, "energy_over_that_at_5.2_Å_eV": {"rev-vdW-DF2": 0.26, "RPBE": 0.22, "BEEF-vdW": 0.2, "r²SCAN+rVV10": 0.03, "range": "0.23 eV, 130% of their mean size", "signs": "too near zero to tell"}, "in_rev-vdW-DF2": {"move_off_the_site_Å": 0.13, "height_over_the_clean_face's_outermost_atoms_Å": 0.13, "nearest_neighbours_Å": {"Ni": [2.49, 2.49, 2.49, 2.49, 2.51, 2.51, 2.52, 2.52]}, "bader_charge_e": -0.03, "largest_move_of_a_film_atom_Å": 0.03, "change_of_the_cell's_moment_μB": 0.9, "it_and_its_neighbours_Å": "Ru 0.00 0.00 0.13; Ni 2.48 0.00 0.02; Ni 0.00 2.48 0.02; Ni 0.00 -2.48 0.02; Ni -2.48 0.00 0.02; Ni 1.23 1.24 -1.68; Ni 1.23 -1.24 -1.68; Ni -1.24 1.24 -1.68; Ni -1.24 -1.24 -1.68"}}, {"site_under_the_outermost_atoms_Å": 1.7, "the_guest_lies": "in the site", "formation_energy_eV": {"rev-vdW-DF2": 0.44, "RPBE": 0.38, "BEEF-vdW": 0.39, "r²SCAN+rVV10": 0.41, "range": "0.06 eV, 15% of their mean size", "signs": "agree"}, "energy_over_that_at_5.2_Å_eV": {"rev-vdW-DF2": -0.05, "RPBE": -0.06, "BEEF-vdW": -0.05, "r²SCAN+rVV10": -0.01, "range": "0.05 eV, of values near zero", "signs": "too near zero to tell"}, "in_rev-vdW-DF2": {"move_off_the_site_Å": 0.07, "height_over_the_clean_face's_outermost_atoms_Å": -1.62, "nearest_neighbours_Å": {"Ni": [2.45, 2.45, 2.45, 2.45, 2.48, 2.48, 2.48, 2.48, 2.53, 2.53, 2.53, 2.53]}, "bader_charge_e": -0.02, "largest_move_of_a_film_atom_Å": 0.08, "change_of_the_cell's_moment_μB": -0.4, "it_and_its_neighbours_Å": "Ru 0.00 0.00 -1.62; Ni 1.27 1.27 0.06; Ni -1.27 1.27 0.06; Ni 1.27 -1.27 0.06; Ni -1.27 -1.27 0.06; Ni 0.00 -2.48 -1.68; Ni -2.48 0.00 -1.68; Ni 2.48 0.00 -1.68; Ni 0.00 2.48 -1.68; Ni -1.24 -1.24 -3.45; Ni 1.24 -1.24 -3.45; Ni -1.24 1.24 -3.45; Ni 1.24 1.24 -3.45"}}, {"site_under_the_outermost_atoms_Å": 3.4, "the_guest_lies": "in the site", "formation_energy_eV": {"rev-vdW-DF2": 0.53, "RPBE": 0.47, "BEEF-vdW": 0.47, "r²SCAN+rVV10": 0.51, "range": "0.06 eV, 12% of their mean size", "signs": "agree"}, "energy_over_that_at_5.2_Å_eV": {"rev-vdW-DF2": 0.04, "RPBE": 0.04, "BEEF-vdW": 0.03, "r²SCAN+rVV10": 0.09, "range": "0.06 eV, of values near zero", "signs": "too near zero to tell"}, "in_rev-vdW-DF2": {"move_off_the_site_Å": 0.01, "height_over_the_clean_face's_outermost_atoms_Å": -3.43, "nearest_neighbours_Å": {"Ni": [2.48, 2.48, 2.48, 2.48, 2.49, 2.49, 2.49, 2.49, 2.51, 2.51, 2.51, 2.51]}, "bader_charge_e": -0.03, "largest_move_of_a_film_atom_Å": 0.06, "change_of_the_cell's_moment_μB": -0.3, "it_and_its_neighbours_Å": "Ru 0.00 0.00 -3.43; Ni 0.00 -2.48 -3.42; Ni -2.48 0.00 -3.42; Ni 2.48 0.00 -3.42; Ni 0.00 2.48 -3.42; Ni -1.25 -1.25 -5.20; Ni 1.25 -1.25 -5.20; Ni -1.25 1.25 -5.20; Ni 1.25 1.25 -5.20; Ni -1.24 -1.24 -1.64; Ni 1.24 -1.24 -1.64; Ni -1.24 1.24 -1.64; Ni 1.24 1.24 -1.64"}}, {"site_under_the_outermost_atoms_Å": 5.2, "the_guest_lies": "in the site", "formation_energy_eV": {"rev-vdW-DF2": 0.49, "RPBE": 0.43, "BEEF-vdW": 0.44, "r²SCAN+rVV10": 0.42, "range": "0.07 eV, 16% of their mean size", "signs": "agree"}, "in_rev-vdW-DF2": {"move_off_the_site_Å": 0.03, "height_over_the_clean_face's_outermost_atoms_Å": -5.17, "nearest_neighbours_Å": {"Ni": [2.48, 2.48, 2.48, 2.48, 2.5, 2.5, 2.5, 2.5, 2.5, 2.5, 2.5, 2.5]}, "bader_charge_e": -0.03, "largest_move_of_a_film_atom_Å": 0.07, "change_of_the_cell's_moment_μB": -0.1, "it_and_its_neighbours_Å": "Ru 0.00 0.00 -5.17; Ni 0.00 -2.48 -5.17; Ni 2.48 0.00 -5.17; Ni -2.48 0.00 -5.17; Ni 0.00 2.48 -5.17; Ni -1.25 -1.25 -3.40; Ni 1.25 1.25 -3.40; Ni 1.25 -1.25 -3.40; Ni -1.25 1.25 -3.40; Ni -1.24 -1.25 -6.95; Ni 1.25 1.24 -6.95; Ni -1.24 1.24 -6.95; Ni 1.25 -1.25 -6.95"}}], "run_times": ["rev-vdW-DF2 single points on a crystal at several volumes in VASP, 2 runs (1 to 2 atoms): 356 to 370 s each on 16 vCPUs (AMD EPYC).", "RPBE single points on a crystal at several volumes in VASP, 2 runs (1 to 2 atoms): 41 to 45 s each on 16 vCPUs (AMD EPYC).", "BEEF-vdW single points on a crystal at several volumes in VASP, 2 runs (1 to 2 atoms): 380 to 384 s each on 16 vCPUs (AMD EPYC).", "r²SCAN+rVV10 single points on a crystal at several volumes in VASP, 2 runs (1 to 2 atoms): 106 to 132 s each on 16 vCPUs (AMD EPYC).", "a search with the learned potential PET-MAD, 5 runs (63 atoms): 45 to 71 s each on 16 vCPUs (Intel Xeon).", "rev-vdW-DF2 relaxation of a slab in VASP, with the learned potential PET-MAD choosing the steps, 6 runs (63 atoms): 2,730 to 4,735 s each on 16 vCPUs (AMD EPYC).", "rev-vdW-DF2 single point on a slab in VASP, with Bader's charges by critic2, 5 runs (63 atoms): 2,866 to 5,838 s each on 16 vCPUs (AMD EPYC, Intel Xeon).", "RPBE, BEEF-vdW and r²SCAN+rVV10 single points on a slab in VASP, 5 runs (63 atoms): 10,901 to 16,496 s each on 16 vCPUs (AMD EPYC, Intel Xeon)."]}